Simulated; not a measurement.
{"formula": "RbBe2F5", "space_group": "C2", "property": "large polarons", "method": {"name": "r²SCAN, by Fröhlich's model and Feynman's solution of it, from the band masses, the Born charges and the vibrations at Γ", "program": "dft", "known_error": "In our tests on six simple semiconductors and halides, the electrons' coupling lay within 20% of the value that follows from measurements in five (listed by Devreese, arXiv:cond-mat/0004497) and was half of it in CuCl (whose measured phonon we took from memory), and holes, edges of d or f bands and compounds of Pb, Bi or Po weren't tested."}, "notes": ["Masses are in electron masses, at the polar phonons' energy from each band edge, and α is the Fröhlich coupling. The model leaves out short-range forces, which can trap a carrier whatever its α.", "Here k is in the reciprocal vectors of the cell that is given.", "The remaining notes are on the crystal's structure and ground state.", "The gap of a halide in r²SCAN is typically 25 to 35% too narrow, by our tests."], "caution": "Some of these results are doubtful; see the notes after them.", "values": {"electron_frohlich_coupling": 4.94, "electron_polaron_binding_meV": 225, "electron_polaron_mass_m_e": 2.2, "hole_frohlich_coupling": null, "hole_polaron_binding_meV": null, "hole_polaron_mass_m_e": null, "mean_longitudinal_polar_phonon_meV": 42}, "structure": {"cell": {"a": 8.184, "b": 4.474, "c": 6.157, "beta": 94.76}, "sites": [["Rb", "2a", 0, 0, 0], ["Be", "4c", 0.1657, 0.5839, 0.5885], ["F", "2b", 0, 0.7378, 0.5], ["F", "4c", 0.1622, 0.4804, 0.8179], ["F", "4c", 0.1967, 0.3265, 0.4248]], "relaxed_in": "r²SCAN", "starting_structure": "a calculated one from the Materials Project"}, "ground_state": {"method": "r²SCAN", "program": "dft", "energy_above_hull_meV_per_atom": 0, "magnetic_order": "none"}, "notes_on_the_results": {"notes": ["ε∞ is 1.84 and ε₀ is 4.51, and 1/ε∞ − 1/ε₀, as a mean over directions, is 0.322. The longitudinal polar modes that screen most lie between 15 and 125 meV. One mean stands for them only roughly.", "Electrons, at Γ: the conductivity mass is 0.59, and α uses ⟨√m⟩² = 0.59. Summed over the polar modes, α is 4.94, and with a mean phonon of 42 meV the length √(ħ/2mω) is 12.4 Å. The polaron is bound by 225 meV, and its mass is 2.2.", "Holes, at a point near k = (0.26, 0, 0.11): the conductivity mass is 5.4, and α uses ⟨√m⟩² = 6.6. Summed over the polar modes, α is 16.47, and with a mean phonon of 43 meV the length √(ħ/2mω) is 3.7 Å. The polaron is bound by 1350 meV, and its mass is 16000. With the band's anisotropy, the coupling is taken to add to the polaron's mass as α = 20.30 would in a round band. By direction and band, the masses run from about 3.1 to 28 or more, so one mass stands for them only roughly. The polaron's binding and mass are unsure, since so strongly coupled a carrier may well trap itself and hop, which a large polaron's model doesn't describe. None of these numbers for the holes counts as a value, since in r²SCAN another valley at a point near k = (1, 0.32, 0), or a flat stretch of the band, lies within 0.05 eV of their edge, and the model leaves that out.", "The remaining notes are on the crystal's structure and ground state.", "The crystal's relaxation began in space group P1 with 8 atoms in the primitive cell, and ended within 0.03 Å of the higher symmetry of space group C2."]}, "run_times": {"this_property": ["r²SCAN DFPT Γ-point phonons, permittivity and Born charges with their ground state (8 atoms, 90 k-points, further k-points of its own for the field's response): 18 s on 16 vCPUs (AMD EPYC).", "r²SCAN single point with band energies, 4 runs (8 atoms, 90 k-points): from 8 s (bands at 15 k-points) to 15 s (bands at 189 k-points) on 4 vCPUs (AMD EPYC), summing to 41 s.", "r²SCAN single point with band energies (8 atoms, 90 k-points, bands at 393 k-points): 9 s on 16 vCPUs (AMD EPYC).", "Together these used 9.9 vCPU-minutes."]}}